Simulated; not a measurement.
{"formula": "SiS2", "space_group": "Ibam", "property": "relaxed structure and ground state", "method": {"name": "revPBE+D3", "program": "dft", "in_general": "The crystal is relaxed with density functional theory in a plane-wave PAW code, using revPBE+D3, with spin. That is revPBE, a GGA functional, with the D3(BJ) correction for dispersion forces. DFT starts from a learned potential's guess (PET-MAD or PET-OMat) where that lies near the starting structure, and from the starting structure too where the guess goes far. A few collinear magnetic orders are tried wherever a moment survives, and the relaxation keeps the starting symmetry unless such an order lowers it. All this is at 0 K, for perfectly ordered crystals, without zero-point energy, spin–orbit coupling or a Hubbard U."}, "structure": {"cell": {"a": 5.197, "b": 9.384, "c": 5.485}, "sites": [["Si", "4a", 0, 0, 0.25], ["S", "8j", 0.2267, 0.1219, 0]], "relaxed_in": "revPBE+D3", "starting_structure": "a measured one from the Crystallography Open Database", "before_relaxation": {"space_group": "Ibam", "cell": {"a": 5.6, "b": 9.55, "c": 5.53}, "sites": [["Si", "4a", 0, 0, 0.25], ["S", "8j", 0.208, 0.119, 0]]}}, "values": {"volume_Å3_per_atom": 22.29, "density_g_per_cm3": 2.29, "formation_energy_eV_per_atom": -0.662, "band_gap_eV": 2.49, "least_direct_gap_eV": 3.0, "magnetic_order": "none"}, "measured": ["Measured at an unlisted temperature: a = 5.600 Å, b = 9.550 Å and c = 5.530 Å (Zintl and Loosen, Zeitschrift für Physikalische Chemie, 1935; COD 1010272). Cells that old were often given in kX units, and so may be 0.2% too short. The relaxed volume is 9.6% smaller. In the measured cell, the relaxed fractional coordinates put every atom within 0.11 Å of its measured place."], "notes_on_the_results": {"notes": ["Relaxed SiS₂: space group Ibam, 6 atoms in the primitive cell, 22.29 Å³ per atom, 2.29 g/cm³", "Neighbours: Si has 4 S at 2.14 Å [SiS₄ tetrahedron, angles 100 to 115°]. S has 2 Si at 2.14 Å (80° apart). The shortest Si–Si distance is 2.74 Å.", "The strongest bonds, judged by their lengths, form chains, and the shortest contact between those is S–S at 3.54 Å.", "Formation energy: −0.662 eV per atom, from Si (space group Fd-3m) and orthorhombic S₈ (space group Fddd).", "Magnetism: no moments survive from a start with parallel spins.", "Band gap (revPBE+D3): 2.49 eV, indirect, from a point near k = (0.53, 0, 0) to the zone-boundary point k = (0, 1, 0). The least direct gap is 3.00 eV, at the zone-boundary point k = (0, 1, 0). Here k is in the reciprocal axes of the conventional cell."]}, "run_times": {"this_calculation": ["revPBE+D3 single point (6 atoms, 72 k-points, spin-polarised): 4 s on 4 vCPUs (AMD EPYC).", "revPBE+D3 relaxation, 3 runs (6 atoms): from 3 s (72 k-points, 2 steps) to 5 s (72 k-points, 9 steps) on 4 vCPUs (AMD EPYC), summing to 12 s.", "revPBE+D3 single point with band energies, 2 runs (6 atoms, 72 k-points): 4 s (bands at 11 k-points) and 5 s (bands at 96 k-points) on 4 vCPUs (AMD EPYC).", "s-dftd3, D3 dispersion energies at several volumes (6 atoms): 2 s on 4 vCPUs (AMD EPYC).", "Together these used 1.8 vCPU-minutes."]}}